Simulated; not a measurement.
{"formula": "NdRhIn", "space_group": "P-62m", "property": "Bader charges", "method": {"name": "r²SCAN, with Bader's analysis of the density", "program": "our DFT code", "known_error": "In our tests on ten compounds of lanthanides with 4f in the core, our DFT code's charge on the lanthanide was 0.03 to 0.08 e higher than VASP's, and no other element's differed by more."}, "notes": ["Sites are numbered by element in the order of the structure's list, and are given only where an element's atoms differ by 0.05 e or more.", "A Bader charge is not an oxidation state: in a salt it's usually smaller, and in an alloy it also counts how the atoms share the space.", "Our own script averages the atoms' charges, and gives any maximum of the density on a bond between two like atoms of a non-metal or metalloid to those atoms.", "Electrons between the atoms, as in an electride, count as an atom's unless the density has a maximum there.", "The remaining notes are on the crystal's structure and ground state.", "A real form can lie above another if it is made at high pressure or temperature. DFT can also misrank two forms, as r²SCAN puts rutile above anatase, and hcp Co above bcc.", "Nd is calculated as trivalent, with its 4f electrons held in the core, so their moment and levels are left out. Its PAW file is pslibrary's, regenerated with an added f projector that was set by agreement with VASP."], "caution": "The crystal's structure or ground state is in some doubt; see the notes after the results.", "values": {"mean_charges_e": {"Nd": 1.45, "Rh": -1.38, "In": -0.06}, "charges_of_unlike_sites_e": {"Rh1": -1.25, "Rh2": -1.45}, "mean_basin_volumes_Å3": {"Nd": 20.1, "Rh": 24.8, "In": 22.3}}, "structure": {"cell": {"a": 7.597, "c": 4.031}, "sites": [["Nd", "3f", 0.4109, 0, 0], ["Rh", "1a", 0, 0, 0], ["Rh", "2d", "1/3", "2/3", 0.5], ["In", "3g", 0.7501, 0, 0.5]], "relaxed_in": "r²SCAN", "starting_structure": "a calculated one from the Materials Project"}, "ground_state": {"method": "r²SCAN", "program": "our DFT code", "energy_above_hull_meV_per_atom": 6, "magnetic_order_without_4f_moments": "none"}, "notes_on_the_results": {"notes": ["The remaining notes are on the crystal's structure and ground state.", "The crystal lies 6 meV per atom above another structure of this formula, one built by analogy with a form of LuRhIn, in space group Pnma."]}, "run_times": {"this_property": ["Our DFT code, r²SCAN single point with Bader charges (9 atoms, 588 k-points): 36 s on 4 vCPUs (AMD EPYC)."]}}